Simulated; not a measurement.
{"formula": "V4O9", "space_group": "Pnma", "property": "a calculation that gave no result", "of": {"calculation": "a swap", "settings": {"elements": "electronegative"}}, "method": {"name": "a swap, for the crystal as relaxed in r²SCAN+U (U = 1 eV on V)", "program": "dft"}, "notes": ["Those differ slightly, which adds to the error of any difference between the runs, and can by itself fail a check.", "The remaining notes are on the crystal's structure and ground state.", "r²SCAN+U can choose the wrong magnetic order, or give one to a crystal that really has none.", "A U can give moments to a compound with one d electron that really has none, as it does the metal SrVO₃, and VO₂, whose ions really pair."], "caution": "The crystal's structure or ground state is in some doubt; see the notes after the results.", "structure": {"cell": {"a": 17.733, "b": 3.624, "c": 9.4}, "sites": [["V", "4c", 0.0068, 0.25, 0.2292], ["V", "4c", 0.1838, 0.25, 0.0447], ["V", "4c", 0.3335, 0.25, 0.2952], ["V", "4c", 0.4194, 0.25, 0.96], ["O", "4c", 0.051, 0.25, 0.4501], ["O", "4c", 0.1073, 0.25, 0.1423], ["O", "4c", 0.1557, 0.25, 0.8427], ["O", "4c", 0.2609, 0.25, 0.1852], ["O", "4c", 0.2978, 0.25, 0.4875], ["O", "4c", 0.3337, 0.25, 0.9147], ["O", "4c", 0.4116, 0.25, 0.1565], ["O", "4c", 0.4541, 0.25, 0.4089], ["O", "4c", 0.476, 0.25, 0.7762]], "relaxed_in": "r²SCAN+U (U = 1 eV on V)", "starting_structure": "a measured one from the Crystallography Open Database"}, "ground_state": {"method": "r²SCAN+U", "program": "dft", "energy_above_hull_meV_per_atom": 9, "magnetic_order": "ferromagnetic", "kind_of_order_is_decided_in_this_method": false}, "notes_on_the_results": {"notes": ["It was stopped before it finished.", "The remaining notes are on the crystal's structure and ground state.", "Started from a learned potential's guess instead, DFT relaxes the crystal into another form, with space group Pnma and 11.75 Å³ per atom, which is 3 meV per atom lower.", "The magnetic order is undecided, since the lowest states are too close to rank with confidence.", "The crystal comes out as a metal with its U, which suits insulators: a U favours moments, and an order of charges or orbitals that would open a gap can be missed."]}, "run_times": {"this_calculation": ["Choice of a supercell: 1 s on 16 vCPUs (AMD EPYC).", "The learned potential PET-OMat, relaxations of a supercell with an antisite pair (156 atoms, 45 defect positions): 10 min on 16 vCPUs (AMD EPYC).", "r²SCAN+U relaxation in a fixed cell, 35 runs (156 atoms, 12 k-points, spin-polarised): from 8.5 min (5 steps) to 1.9 h (41 steps) on 16 vCPUs, summing to 33 h.", "r²SCAN+U relaxation in a fixed cell, with its SCF unconverged, 9 runs (156 atoms, 12 k-points, spin-polarised): from 36 min to 2.3 h (13 steps) on 32 vCPUs (AMD EPYC), summing to 12 h.", "r²SCAN+U relaxation in a fixed cell, unconverged, 22 runs (156 atoms, 12 k-points, spin-polarised): from 89 min (62 steps) to 3.8 h (61 steps) on 16 vCPUs (AMD EPYC), summing to 45 h.", "r²SCAN+U relaxation in a fixed cell (156 atoms, 12 k-points, spin-polarised, 23 steps): 3.0 h on 32 vCPUs (AMD EPYC).", "r²SCAN+U single point, 30 runs (spin-polarised): from 41 s (52 atoms, 36 k-points) to 21 min (156 atoms, 12 k-points) on 16 vCPUs (AMD EPYC), summing to 4.3 h.", "r²SCAN+U single point, 8 runs (156 atoms, 12 k-points, spin-polarised): 10 to 15 min each on 32 vCPUs (AMD EPYC), summing to 1.7 h.", "Together these used 1868 vCPU-hours."]}}